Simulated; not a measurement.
{"series": "Capture at the (0/-1) level of La_Al in α-Al₂O₃, alone and with a neighbouring defect", "what_changes": "the neighbour", "about": "These values are gathered from the members' own records, and the series may have further members that aren't given here. A pair of members is compared in the methods that have both. The methods disagree on it if two put it in opposite orders, each by more than any stated margin, and it's otherwise too close to tell if one is within that margin. Signs are counted likewise. A percentage is null where the mean size is within the margin. Agreement between methods doesn't show that they're right.", "quantities": [{"quantity": "the level above the valence band, in eV", "methods_and_checks": ["DFT, in supercells of 120 to 224 sites, with the screened hybrid HSE06, r²SCAN with 1/ε∞ of exact exchange (DD-r²SCAN), the middle-range hybrid HISS and plain r²SCAN. Each has its own band edges and its own curves, along the line between the two charges' minima. A small v is a vacancy. HSE06's levels passed their lab check, missing 55 measured ones, mostly in Si, Ge and GaN, by 0.13 eV on average (10% of the gap), while HISS's and r²SCAN's failed it. HSE06's differences within a host missed by 0.14 eV, nearly their own mean size, its only three in oxides were about 0.4 eV too shallow, and no gate oxide or silicon nitride was checked."], "members": [{"member": "La_Al–v_O", "HSE06": 6.97, "DD-r²SCAN": 8.05, "HISS": 7.69, "r²SCAN": 6.1}, {"member": "La_Al–H_i", "note": "0 is never the stable charge.", "HSE06": 4.78, "DD-r²SCAN": 5.92, "HISS": 5.43, "r²SCAN": 4.04}, {"member": "C_Al–La_Al", "note": "Its own record has further notes.", "HSE06": 5.12, "DD-r²SCAN": 6.24, "HISS": 5.84, "r²SCAN": 4.21}, {"member": "F_O–La_Al", "note": "0 is never the stable charge. Its own record has further notes. In F_O–La_Al(0), F has left its site. In F_O–La_Al(-1), F has left its site.", "HSE06": 6.58, "DD-r²SCAN": 7.87, "HISS": 7.4, "r²SCAN": 5.9}, {"member": "La_Al–Mg_Al", "HSE06": 1.49, "DD-r²SCAN": 2.42, "HISS": 1.89, "r²SCAN": 0.92}, {"member": "Ca_Al–La_Al", "HSE06": 1.53, "DD-r²SCAN": 2.46, "HISS": 1.92, "r²SCAN": 0.98}, {"member": "La_Al–Zn_Al", "HSE06": 1.66, "DD-r²SCAN": 2.62, "HISS": 2.1, "r²SCAN": 1.08}, {"member": "Ga_Al–La_Al", "note": "-1 is never the stable charge.", "HSE06": 7.59, "DD-r²SCAN": 8.85, "HISS": 8.44, "r²SCAN": 6.75}, {"member": "Ge_Al–La_Al", "note": "0 is never the stable charge.", "HSE06": 5.11, "DD-r²SCAN": 6.32, "HISS": 5.78, "r²SCAN": 4.36}, {"member": "La_Al–Y_Al", "HSE06": 7.92, "DD-r²SCAN": 9.05, "HISS": 8.69, "r²SCAN": 7.05}, {"member": "La_Al–La_Al", "HSE06": 8.03, "DD-r²SCAN": 9.16, "HISS": 8.78, "r²SCAN": 7.13}], "agreement": {"margin": 0.03, "all methods": {"on_each_member's_sign": {"agree": 11, "disagree": 0}, "on_each_pair's_order": {"agree": 53, "disagree": 1, "too_close_to_tell": 1}}, "DD-r²SCAN against HSE06": {"on_each_member's_sign": {"agree": 11, "disagree": 0}, "on_each_pair's_order": {"agree": 54, "disagree": 0, "too_close_to_tell": 1}, "mean_difference": 1.11, "mean_absolute_difference_as_percent_of_the_mean_size": 21.5, "mean_absolute_difference_in_changes_between_members_as_percent_of_their_mean_size": 4.9}, "HISS against HSE06": {"on_each_member's_sign": {"agree": 11, "disagree": 0}, "on_each_pair's_order": {"agree": 53, "disagree": 0, "too_close_to_tell": 2}, "mean_difference": 0.653, "mean_absolute_difference_as_percent_of_the_mean_size": 12.6, "mean_absolute_difference_in_changes_between_members_as_percent_of_their_mean_size": 6.4}, "r²SCAN against HSE06": {"on_each_member's_sign": {"agree": 11, "disagree": 0}, "on_each_pair's_order": {"agree": 54, "disagree": 0, "too_close_to_tell": 1}, "mean_difference": -0.751, "mean_absolute_difference_as_percent_of_the_mean_size": 14.5, "mean_absolute_difference_in_changes_between_members_as_percent_of_their_mean_size": 5.5}}}, {"quantity": "the mean of the two charges' relaxation energies, in eV", "methods_and_checks": ["DFT, in supercells of 120 to 224 sites, with the screened hybrid HSE06, r²SCAN with 1/ε∞ of exact exchange (DD-r²SCAN), the middle-range hybrid HISS and plain r²SCAN. Each has its own band edges and its own curves, along the line between the two charges' minima. A small v is a vacancy. These missed their lab check: 20 in HSE06, mostly in GaN, were too large by 0.17 eV on average (53% of their mean), as an offset and not a factor, though changes within a host were good to 28%."], "members": [{"member": "La_Al–v_O", "HSE06": 1.28, "DD-r²SCAN": 1.36, "HISS": 1.37, "r²SCAN": 1.24}, {"member": "La_Al–H_i", "note": "0 is never the stable charge.", "HSE06": 2.44, "DD-r²SCAN": 2.66, "HISS": 2.68, "r²SCAN": 2.36}, {"member": "C_Al–La_Al", "note": "Its own record has further notes.", "HSE06": 2.37, "DD-r²SCAN": 2.62, "HISS": 2.61, "r²SCAN": 2.24}, {"member": "F_O–La_Al", "note": "0 is never the stable charge. Its own record has further notes. In F_O–La_Al(0), F has left its site. In F_O–La_Al(-1), F has left its site.", "HSE06": 1.9, "DD-r²SCAN": 2.01, "HISS": 2.05, "r²SCAN": 1.84}, {"member": "La_Al–Mg_Al", "note": "r²SCAN's rests on an extended curve.", "HSE06": 1.31, "DD-r²SCAN": 1.57, "HISS": 1.57, "r²SCAN": 0.9}, {"member": "Ca_Al–La_Al", "HSE06": 1.28, "DD-r²SCAN": 1.54, "HISS": 1.54, "r²SCAN": 0.86}, {"member": "La_Al–Zn_Al", "HSE06": 1.3, "r²SCAN": 0.95}, {"member": "Ga_Al–La_Al", "note": "-1 is never the stable charge. HSE06's, DD-r²SCAN's, HISS's and r²SCAN's rest on an extended curve.", "HSE06": 1.9, "DD-r²SCAN": 2.06, "HISS": 2.09, "r²SCAN": 1.79}, {"member": "Ge_Al–La_Al", "note": "0 is never the stable charge.", "HSE06": 1.72, "DD-r²SCAN": 1.85, "HISS": 1.88, "r²SCAN": 1.65}, {"member": "La_Al–Y_Al", "note": "HSE06's, DD-r²SCAN's, HISS's and r²SCAN's rest on an extended curve.", "HSE06": 1.47, "DD-r²SCAN": 1.61, "HISS": 1.59, "r²SCAN": 1.38}, {"member": "La_Al–La_Al", "note": "HSE06's, DD-r²SCAN's, HISS's and r²SCAN's rest on an extended curve.", "HSE06": 1.33, "DD-r²SCAN": 1.46, "HISS": 1.43, "r²SCAN": 1.18}]}, {"quantity": "the classical barrier to capturing an electron, in eV, where the level is in the gap and the curves give one under 2.5", "methods_and_checks": ["DFT, in supercells of 120 to 224 sites, with the screened hybrid HSE06, r²SCAN with 1/ε∞ of exact exchange (DD-r²SCAN), the middle-range hybrid HISS and plain r²SCAN. Each has its own band edges and its own curves, along the line between the two charges' minima. A small v is a vacancy. These missed their lab check: half of 16 in HSE06 were 0.12 to 2.3 eV where the measured activation energy is under 0.09, so a high one doesn't show that the real capture is slow."], "members": [{"member": "La_Al–v_O", "HSE06": 0.0, "HISS": 0.02, "r²SCAN": 0.01}, {"member": "La_Al–H_i", "note": "0 is never the stable charge.", "r²SCAN": 0.08}, {"member": "C_Al–La_Al", "note": "Its own record has further notes."}, {"member": "F_O–La_Al", "note": "0 is never the stable charge. Its own record has further notes. In F_O–La_Al(0), F has left its site. In F_O–La_Al(-1), F has left its site.", "HSE06": 0.01, "DD-r²SCAN": 0.04, "HISS": 0.0, "r²SCAN": 0.04}, {"member": "La_Al–Mg_Al", "note": "HSE06's is over 2.5."}, {"member": "Ca_Al–La_Al", "note": "HSE06's is over 2.5."}, {"member": "La_Al–Zn_Al", "note": "HSE06's is over 2.5."}, {"member": "Ga_Al–La_Al", "note": "-1 is never the stable charge. HSE06's, DD-r²SCAN's, HISS's and r²SCAN's rest on an extended curve.", "DD-r²SCAN": 0.06}, {"member": "Ge_Al–La_Al", "note": "0 is never the stable charge."}, {"member": "La_Al–Y_Al", "note": "HSE06's, DD-r²SCAN's and r²SCAN's rest on an extended curve.", "DD-r²SCAN": 0.05}, {"member": "La_Al–La_Al", "note": "HSE06's and DD-r²SCAN's rest on an extended curve.", "DD-r²SCAN": 0.05}]}, {"quantity": "the classical barrier to capturing a hole, in eV, where the level is in the gap and the curves give one under 2.5", "methods_and_checks": ["DFT, in supercells of 120 to 224 sites, with the screened hybrid HSE06, r²SCAN with 1/ε∞ of exact exchange (DD-r²SCAN), the middle-range hybrid HISS and plain r²SCAN. Each has its own band edges and its own curves, along the line between the two charges' minima. A small v is a vacancy. These missed their lab check: half of 16 in HSE06 were 0.12 to 2.3 eV where the measured activation energy is under 0.09, so a high one doesn't show that the real capture is slow."], "members": [{"member": "La_Al–v_O", "note": "HSE06's is over 2.5."}, {"member": "La_Al–H_i", "note": "0 is never the stable charge. DD-r²SCAN's, HISS's and r²SCAN's rest on an extended curve."}, {"member": "C_Al–La_Al", "note": "Its own record has further notes. HSE06's is over 2.5."}, {"member": "F_O–La_Al", "note": "0 is never the stable charge. Its own record has further notes. In F_O–La_Al(0), F has left its site. In F_O–La_Al(-1), F has left its site. HSE06's is over 2.5."}, {"member": "La_Al–Mg_Al", "note": "HSE06's, HISS's and r²SCAN's rest on an extended curve.", "HSE06": 0.07, "r²SCAN": 0.01}, {"member": "Ca_Al–La_Al", "note": "r²SCAN's rests on an extended curve.", "r²SCAN": 0.03}, {"member": "La_Al–Zn_Al", "note": "HISS's and r²SCAN's rest on an extended curve.", "r²SCAN": 0.04}, {"member": "Ga_Al–La_Al", "note": "-1 is never the stable charge. HSE06's is over 2.5."}, {"member": "Ge_Al–La_Al", "note": "0 is never the stable charge."}, {"member": "La_Al–Y_Al", "note": "HSE06's is over 2.5."}, {"member": "La_Al–La_Al", "note": "HSE06's is over 2.5."}]}]}